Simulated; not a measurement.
{"material": "amorphous Ge₂₀As₁₉Se₃₇S₂₄", "nominal_atomic_percent": {"As": 19.0, "Ge": 20.0, "S": 24.0, "Se": 37.0}, "how_its_cells_were_made": "A learned potential (a NEP) cooled 6 melts of about 100 atoms (starting temperature 1200 K) at 0.7 K/ps, under 0.3 GPa, and another, PET-MAD, annealed them. VASP, in r²SCAN+rVV10 without spin, then relaxed each glass's atoms and volume at 0 K. The melts were cooled under a load, which was chosen to bring six trial glasses near their measured densities. So fast a quench leaves more disorder than a real glass has, and the composition may really crystallise or unmix.", "cells": 6, "density": {"method": "The volume that VASP's r²SCAN+rVV10 gave after the learned potential's quench.", "known_error": "It was about 4% under the measured density in 32 chalcogenide glasses and films.", "g_per_cm3": 3.74}, "thermal_conductivity": {"method": "Calculated by the harmonic theory of Allen and Feldman, in r²SCAN+rVV10 without spin, by our plane-wave PAW DFT code. That relaxed each cell's atoms again at its volume, to 0.003 eV/Å, and found its force constants by perturbation theory, at 300 eV and Γ. They were interpolated to 4×4×4 wavevectors, with the long-ranged forces of the Born charges. Those forces are left out in cell 3, where the filled and empty levels at that k-point, which may be a defect's, lie within 0.5 eV, and the levels there are smeared by 0.05 eV. A mode's diffusivity sums its couplings to the others by the heat flux, and we gave that sum's delta function a Gaussian's standard deviation of 0.46 to 0.52 meV, which is four spacings of the lower half of the modes. The modes have Bose–Einstein statistics, and the structure is frozen at every temperature. Anharmonicity, the long free paths of sound waves, any electrons' heat and a film's interfaces are left out.", "known_error": "It usually reads low, and it failed its check on changes. For about 35 chalcogenide glasses and films at room temperature, it gave a median of about 0.75 of the measured value, and 0.6 to 1.15 for eight in ten. Most bulk selenides read about 0.7, as did Ge₂Sb₂Te₅, the best-measured film, while one laboratory's films and two Te-rich glasses mostly read high. It followed the changes among bulk Ge–Ga–Se glasses, but among like tellurides it did worse than assuming none. Other temperatures are unchecked, and many such glasses soften or crystallise below 600 K.", "numerical_tests": "In tests on about ten chalcogenide cells, another k-point moved the value at 300 K by up to 4%, and the recommended 500 eV by about 1% at most. Leaving out the Born charges' forces lowered it by 2 to 6%. VASP's force constants, with our own sum, gave 7% more in one cell. Twice the atoms moved GeSe₂'s by −1 ± 3%.", "at_300_k_w_per_m_k": 0.159, "its_standard_error_over_the_cells": 0.005, "by_cell_at_300_k_w_per_m_k": {"1": 0.145, "2": 0.166, "3": 0.143, "4": 0.168, "5": 0.162, "6": 0.167}, "thermal_diffusivity_at_300_k_mm2_per_s": 0.121, "by_temperature_w_per_m_k": {"100 K": 0.139, "150 K": 0.15, "200 K": 0.155, "250 K": 0.157, "300 K": 0.159, "400 K": 0.16, "500 K": 0.161, "600 K": 0.162}}, "minimum_thermal_conductivity": {"method": "Cahill and Pohl's formula, for comparison, with the speeds of sound from Voigt's averages of VASP's r²SCAN+rVV10 elastic constants. For those a learned potential proposed how the ions follow a strain.", "known_error": "It reads high. For about 35 chalcogenides, the value at 300 K was a median 1.3 times the measured one, and 1.1 to 2.1 for eight in ten. Such cells' Young's moduli average about 14% under the measured ones, so the speeds are probably a little low.", "longitudinal_and_transverse_speeds_km_per_s": [2.45, 1.36], "at_300_k_w_per_m_k": 0.3, "at_high_temperature_w_per_m_k": 0.3}, "thermodynamics": {"method": "Our harmonic sums over the same r²SCAN+rVV10 modes of our DFT code, at constant volume.", "known_error": "They weren't checked against measurements. They leave out anharmonicity, expansion, the glass transition and the configurational entropy.", "heat_capacity_j_per_g_k": {"100 K": 0.234, "150 K": 0.291, "200 K": 0.322, "250 K": 0.34, "300 K": 0.351, "400 K": 0.363, "500 K": 0.369, "600 K": 0.372}, "vibrational_entropy_at_300_k_j_per_k_and_mole_of_atoms": 36.9, "zero_point_energy_mev_per_atom": 32.8}, "vibrations": {"method": "Our sums over the same harmonic r²SCAN+rVV10 modes and Allen–Feldman diffusivities of our DFT code, with the cells pooled. A participation ratio is 1 where all atoms share a mode's energy equally.", "known_error": "They weren't checked against measurements. In four cells of various glasses, VASP's wavenumbers agreed within about 5 cm⁻¹ (root mean square). So small a cell describes the lowest band poorly, and overstates a localised mode's participation ratio.", "columns": ["per cent of the modes", "their mean diffusivity in mm²/s", "per cent of the conductivity at 300 K", "their mean participation ratio at Γ", "per cent of the infrared intensity at Γ, by the Born charges of cells 1, 2, 4, 5 and 6"], "by_wavenumber_per_cm": {"0 to 50": [12.6, 0.343, 38.7, 0.42, 1.4], "50 to 100": [21.5, 0.189, 36.0, 0.43, 3.4], "100 to 150": [16.5, 0.104, 14.9, 0.36, 5.9], "150 to 200": [8.1, 0.033, 2.2, 0.16, 6.7], "200 to 250": [12.8, 0.028, 2.9, 0.14, 19.9], "250 to 300": [11.3, 0.027, 2.4, 0.12, 16.0], "300 to 350": [6.7, 0.026, 1.3, 0.07, 21.1], "350 to 400": [8.4, 0.024, 1.4, 0.07, 21.6], "400 to 450": [1.9, 0.009, 0.1, 0.04, 3.8], "450 to 500": [0.1, 0.0, 0.0, 0.02, 0.1]}}, "dielectric_response": {"method": "Perturbation theory in r²SCAN+rVV10 by our DFT code, on one shifted k-point, with the ions' part from the harmonic modes at Γ. One soft mode can dominate that part in a cell, so these are medians over cells 1, 2, 4, 5 and 6.", "known_error": "These weren't checked against measurements, and defect levels in a quenched cell's gap can inflate them. In 99 chalcogenide cells the electronic constant was a median 6% above that of a method in VASP, and the static one 9%.", "electronic_dielectric_constant": 6.47, "static_dielectric_constant": 10.3, "mean_born_charges_e": {"As": 1.29, "Ge": 2.55, "S": -1.47, "Se": -1.11}}, "run_times": ["r²SCAN+rVV10 relaxation, perturbation theory with a field and Allen–Feldman sums in our DFT code, 5 runs (96 to 104 atoms): 739 to 1,009 s each on 16 vCPUs (AMD EPYC).", "r²SCAN+rVV10 relaxation, perturbation theory and Allen–Feldman sums in our DFT code (96 atoms): 663 s on 16 vCPUs (AMD EPYC)."]}